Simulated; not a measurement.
{"formula": "Co3FeS8", "space_group": "R-3", "property": "band gap", "method": {"name": "HSE06, without phonons or spin–orbit coupling", "program": "dft", "known_error": "In our tests HSE06 and r²SCAN disagreed on which magnets are half-metals, as on Co₂MnSi and Co₂FeSi, and we have no test of one spin's gap against measurement."}, "notes": ["HSE06 exaggerates a metal's splitting of the spins, and can make a half-metal of one that really has no such gap, or no moments.", "The calculation keeps the crystal's symmetry, so it could miss a gap that needs orbitals or charges to order, or atoms to pair.", "The remaining notes are on the crystal's structure and ground state.", "Without a U, r²SCAN can turn an insulating sulfide or selenide with moments into a metal, as r²SCAN did GaV₄S₈ in our tests, though most such metals had no gap in HSE06 either.", "r²SCAN can give a metal moments that are too large, or that the real one lacks, and can choose the wrong order."], "structure": {"cell": {"a": 7.771, "c": 9.527}, "sites": [["Co", "9d", 0.5, 0, 0.5], ["Fe", "3b", 0, 0, 0.5], ["S", "6c", 0, 0, 0.1094], ["S", "18f", 0.0185, 0.2554, 0.3719]], "relaxed_in": "r²SCAN", "starting_structure": "a calculated one from the Materials Project"}, "values": {"band_gap_eV": 0.0, "gap_of_one_spin_eV": 2.89}, "ground_state": {"method": "r²SCAN", "program": "dft", "energy_above_hull_meV_per_atom": 12, "band_gap_eV": 0.0, "magnetic_order": "ferromagnetic"}, "notes_on_the_results": {"notes": ["It is a half-metal in HSE06: the minority spin has a gap of 2.89 eV, with the Fermi level about 1.8 eV above the gap's lower edge.", "In r²SCAN it is a half-metal too."]}, "run_times": {"this_property": ["HSE06 single point with band energies (12 atoms, 108 k-points, bands at 9 k-points, spin-polarised): 1.7 min on 16 vCPUs (AMD EPYC).", "PBEsol+U single point, 2 runs (12 atoms, 3×3×3 k-mesh, spin-polarised): 5 to 14 s each on 4 vCPUs (Intel Xeon).", "PBEsol+U search for the lowest filling of the orbitals (12 atoms, 3×3×3 k-mesh, spin-polarised, light settings): 27 s on 4 vCPUs (AMD EPYC 9R45).", "HSE06 single point with band energies (12 atoms, 108 k-points, bands at 9 k-points, spin-polarised): 12 min on 16 vCPUs (AMD EPYC).", "Together these used 3.6 vCPU-hours."]}}